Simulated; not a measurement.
{"formula": "ZrW2O8", "space_group": "P2_13", "property": "the elastic constants, and the bulk, shear and Young's moduli", "method": {"name": "small strains, starting from the crystal as relaxed in r²SCAN+D4", "program": "our DFT code", "run_in": "r²SCAN+D4", "as_run": ["Our DFT code strained the relaxed crystal, in r²SCAN+D4."], "in_general": "The cell is strained slightly along each independent direction, its atoms are relaxed, and the elastic constants are read from the stresses, in the ground state's own method and magnetic order. The moduli are Hill's means for a dense polycrystal at 0 K. They say how a perfect crystal gives at first, and nothing of when it yields or breaks. Our DFT code, VASP or ABINIT gives the forces and stresses, and our own scripts fit the constants to them. Outside our DFT code they also relax the atoms, and they correct VASP's stress for its cutoff."}, "notes": ["Our DFT code strained the relaxed crystal, in r²SCAN+D4."], "values": {"bulk_modulus_in_GPa": 100, "shear_modulus_in_GPa": 32, "Young's_modulus_in_GPa": 86}, "structure": {"cell": {"a": 9.193}, "sites": [["Zr", "4a", 0.2516, 0.2516, 0.2516], ["W", "4a", 0.5913, 0.5913, 0.5913], ["W", "4a", 0.8497, 0.8497, 0.8497], ["O", "4a", 0.4837, 0.4837, 0.4837], ["O", "4a", 0.7408, 0.7408, 0.7408], ["O", "12b", 0.0363, 0.8066, 0.8167], ["O", "12b", 0.044, 0.3031, 0.188]], "relaxed_in": "r²SCAN+D4", "starting_structure": "a measured one from the Crystallography Open Database"}, "notes_on_the_results": {"notes": ["Elastic constants in GPa (atoms relaxed under strains of about 1%): C₁₁ = 155, C₁₂ = 72.1, C₄₄ = 26.7.", "A polycrystal, by Hill's mean: bulk modulus 99.7 GPa, shear modulus 31.9 GPa, Young's modulus 86.4 GPa, Poisson's ratio 0.36.", "A scan of these strained cells with the program dftd4 found no sharp step in D4."]}, "run_times": {"this_calculation": ["Our DFT code, r²SCAN+D4 relaxation in a fixed cell for the elastic constants, 3 runs (44 atoms, 32 k-points): from 15 s (3 steps) to 64 s (6 steps) on 16 vCPUs (AMD EPYC), summing to 2.4 min.", "dftd4, D4 dispersion coefficients under strain (44 atoms): 1 s on 4 vCPUs (Intel Xeon).", "Together these used 38 vCPU-minutes."]}}